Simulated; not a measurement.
{"formula": "ZnGeP2", "space_group": "I-42d", "property": "the electronic and static permittivities, Born charges and optical vibrations at Γ", "method": {"name": "a repeat of the dielectric response, starting from the crystal as relaxed in r²SCAN", "program": "VASP 6.6.1", "run_in": "r²SCAN", "the_first_calculation_was_run_in": "r²SCAN", "as_run": ["VASP calculated the response to a field from finite fields, and the vibrations at Γ from displacements in r²SCAN, for the crystal as our DFT code relaxed it."], "by_quantity": ["birefringence: r²SCAN, of the electrons alone, at long wavelengths; in size", "refractive index: r²SCAN, of the electrons alone, at long wavelengths"], "the_first_calculation_in_general": "Perturbation theory gives the electronic permittivity and, except in most magnets, the Born charges. Where it can't take the ground state's functional, another stands in. Harmonic vibrations give the ions' part. Against measurements, r²SCAN's electronic permittivity was typically 5% off (HSE06's 2%), at worst 31% high or 66% low, and the top frequency 3%. Across 120 crystals, r²SCAN's static permittivity was typically 4% off below 20, and 21% above. Our DFT code gives the electrons' response and force constants. A repeat uses VASP. Our own scripts take slopes where runs give only forces or Berry phases, impose symmetry and sum rules, find the modes, and apply Gonze and Lee's formulas.", "caveats": ["VASP's response to a field is on a fixed k-mesh, and unlike our DFT code's has no test of its own error."]}, "notes": ["VASP calculated the response to a field from finite fields, and the vibrations at Γ from displacements in r²SCAN, for the crystal as our DFT code relaxed it.", "VASP's response to a field is on a fixed k-mesh, and unlike our DFT code's has no test of its own error. We set its finite fields up to 2.5 times as strong as those from which VASP warns of tunnelling."], "values": {"electronic_permittivity": 10.46, "static_permittivity": 12.1, "refractive_index": 3.235, "birefringence": 0.045, "lowest_optical_vibration_at_Γ_in_cm⁻¹": 101, "highest_vibration_at_Γ_without_the_longitudinal_shift_in_cm⁻¹": 395, "highest_vibration_at_Γ_with_the_longitudinal_shift_in_cm⁻¹": 403}, "structure": {"cell": {"a": 5.447, "c": 10.73}, "sites": [["Zn", "4a", 0, 0, 0], ["Ge", "4b", 0, 0, 0.5], ["P", "8d", 0.2542, 0.25, 0.125]], "relaxed_in": "r²SCAN", "starting_structure": "a measured one from the Crystallography Open Database"}, "notes_on_the_results": {"notes": ["Electronic permittivity ε∞, with the ions held: 10.37 in the plane of a and b and 10.66 along c, with a mean of 10.46. Well below the gap and above the vibrations, the mean gives a refractive index of 3.235, and the birefringence is 0.045, with the higher index for a field along c.", "Born charges in e, as means over directions: Zn +1.60, Ge +2.13, P −1.87.", "Static permittivity, with the ions free and the cell held: 12.0 in the plane of a and b and 12.3 along c, with a mean of 12.1. Of the 1.66 that the ions add to the mean, 0.46 comes from the vibration at 339 cm⁻¹ (kinetic energy 74% P and 18% Zn), 0.40 from that at 363 cm⁻¹ (72% P and 24% Ge) and 0.38 from that at 378 cm⁻¹ (75% P and 25% Ge). The lowest vibration that adds 0.1 or more is at 328 cm⁻¹ (81% P and 19% Zn), and adds 0.23. The polar vibrations' mean frequency, weighted by what each adds and taken over inverse squares, is 340 cm⁻¹. That leaves out those under 204 cm⁻¹, which together add only 0.02.", "Optical vibrations at Γ, without the longitudinal shift, in cm⁻¹: 101* (×2), 124*, 126, 145* (×2), 204* (×2), 245, 322, 326, 328* (×2), 339*, 363* (×2), 364, 378* (×2), 385, 395*. Those marked * are infrared-active. The lowest one's kinetic energy is 62% Zn, 20% P and 18% Ge, and the highest one's 82% P and 17% Ge. With the field that a long polar wave brings, the highest frequency in any direction is 403 cm⁻¹."]}, "run_times": {"this_calculation": ["VASP, r²SCAN finite-field permittivity and Born charges with their ground state (8 atoms, 6×6×6 k-mesh): 2.4 h on 16 vCPUs (AMD EPYC).", "VASP, r²SCAN forces in one displaced cell for Γ phonons, 12 runs (8 atoms, 5×5×5 k-mesh): 96 s to 2.6 min each on 16 vCPUs (AMD EPYC), summing to 24 min.", "Together these used 45 vCPU-hours."]}}